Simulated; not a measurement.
{"material": "amorphous As₄₉Se₅₁", "family": "infrared chalcogenide glasses", "design": {"base": "Se", "second": "As", "second_percent": 49, "third": null, "third_percent": 0, "fourth": null, "fourth_percent": 0}, "nominal_atomic_percent": {"As": 49.0, "Se": 51.0}, "method": "One cell of this glass, which learned potentials quenched from the melt and DFT then relaxed. One cell's values scatter about the glass's. The melts were cooled under a load, which was chosen to bring six trial glasses near their measured densities. So fast a quench leaves more disorder than a real glass has, and the composition may really crystallise or unmix. VASP then calculated the cells in r²SCAN+rVV10 at one k-point, without spin. A cell counts as relaxed if no force is over 0.15 eV/Å. A learned potential proposes how the ions follow a strain or a field, and directions in which it slides are pinned. That can leave one cell's modulus a fifth too high. The moduli are Voigt's averages, an upper bound. Neighbours are counted within 0.4 Å of the sum of their covalent radii but not across four-membered rings, and their means are over the atoms. The mean bond length averages each kind of bond's median. The formation energy is from the elements' crystals and molecules, whose runs had their own cutoff and k-meshes, with no correction. The electrons' responses are plain r²SCAN's. The spectrum is of independent electrons on a finer mesh, with the empty bands raised by HSE06's shift. Tauc's line is fitted where α is 100,000 to 400,000 per cm. The index is at 1550 nm, from that spectrum alone. The index leaves out the defects' absorption, below the Tauc gap or under 0.25 eV in r²SCAN. A nearly gapless cell's index can be a fifth from the others'.", "check_against_measurements": {"summary": "Against measurements on chalcogenide films and glasses, this method's mean error, and its root-mean-square error in a change, were: density 3% low and 4% (32 cases, and 1 with no value); Young's modulus 14% low and 20% (32 cases); index 7% high and 11% (18 cases); dielectric constant κ 4% high and 24% (8 cases, and 2 with no value); Tauc gap 22% low and 29% (27 cases). Over amorphous materials of all sorts, they were 1% high and 2% for 50 bond lengths, and 1% high and 13% for 53 coordination numbers. Between like materials the Tauc gap did no better than predicting no change. There were too few cases to judge dielectric constant κ. No formation energy or thermal conductivity was compared.", "properties": {"density": {"bar": "met", "least_change_taken_as_resolved": "10%"}, "Young's modulus": {"bar": "missed, with an error in a change of 20%, against a bar of 13% and 44% for predicting no change", "least_change_taken_as_resolved": "22%"}, "refractive index": {"bar": "missed, with an error in a change of 11%, against a bar of 3.5% and 22% for predicting no change", "least_change_taken_as_resolved": "13%"}, "mean bond length": {"bar": "missed, with an error in a change of 2.7% among films, against a bar of 2% and 22% for predicting no change", "least_change_taken_as_resolved": "4%"}, "mean coordination number": {"bar": "missed, with an error in a change of 13% (15% among films), against a bar of 10% and 69% for predicting no change", "least_change_taken_as_resolved": "17%"}}, "failed": {"Tauc gap, between like materials": "an error in a change of 29%, against a bar of 9% and 24% for predicting no change"}}, "atoms_in_the_cell": {"As": 50, "Se": 52}, "density_g_per_cm3": 4.505, "youngs_modulus_gpa": 18.552, "mean_coordination": 2.49, "mean_bond_length_angstrom": 2.442, "formation_energy_ev_per_atom": -0.026, "static_dielectric_constant": 11.279, "refractive_index": 2.973, "tauc_gap_ev": 1.41, "bulk_modulus_gpa": 15.525, "shear_modulus_gpa": 7.131, "electronic_dielectric_constant": 8.316, "hse06_gap_between_levels_at_gamma_ev": 1.566, "failures": [], "structure_from_the_learned_potential": {"cubic_cell_side_angstrom": 14.196, "positions_angstrom": {"As": [[0.159, 13.745, 0.665], [7.845, 13.264, 0.462], [1.59, 6.322, 3.878], [0.821, 4.671, 0.456], [7.586, 11.248, 1.946], [1.561, 10.52, 9.792], [10.079, 1.299, 2.946], [2.376, 0.976, 8.269], [1.272, 11.584, 3.456], [3.893, 7.378, 0.618], [9.402, 9.617, 5.384], [3.66, 9.725, 1.466], [9.578, 8.693, 14.125], [6.886, 9.869, 11.981], [4.168, 4.159, 9.217], [4.109, 10.626, 4.968], [9.296, 1.843, 8.461], [2.616, 12.916, 12.331], [8.558, 2.863, 1.695], [7.221, 5.905, 8.501], [6.275, 9.637, 8.747], [7.029, 13.48, 11.229], [13.013, 7.87, 0.892], [3.911, 4.038, 6.74], [13.485, 7.229, 4.263], [13.392, 11.182, 9.518], [6.584, 10.409, 5.418], [13.271, 2.278, 7.884], [12.264, 11.488, 5.06], [13.004, 12.383, 11.636], [1.502, 4.635, 6.703], [1.936, 10.539, 12.244], [3.492, 3.271, 2.089], [12.428, 7.33, 7.624], [1.072, 2.918, 11.116], [11.957, 13.884, 5.671], [12.722, 2.565, 1.54], [6.98, 12.47, 4.033], [10.743, 9.434, 3.316], [8.527, 5.367, 13.296], [6.399, 3.997, 4.363], [13.141, 13.974, 7.809], [6.717, 3.243, 11.369], [9.742, 13.191, 6.654], [10.825, 10.873, 0.247], [13.696, 7.617, 10.88], [9.273, 7.117, 5.739], [6.193, 7.471, 12.378], [9.986, 11.599, 2.42], [5.429, 0.684, 9.918]], "Se": [[3.875, 1.665, 6.52], [6.927, 7.04, 6.255], [1.322, 8.211, 9.384], [0.671, 1.501, 1.97], [6.802, 11.626, 7.477], [11.19, 10.266, 6.861], [10.101, 3.787, 0.156], [1.878, 4.851, 9.885], [8.284, 9.406, 10.061], [0.899, 7.046, 14.096], [0.288, 10.73, 5.521], [1.219, 4.005, 4.341], [12.439, 6.092, 2.402], [8.941, 4.731, 11.07], [4.584, 12.622, 3.742], [6.455, 4.135, 13.572], [3.809, 7.536, 12.416], [10.056, 7.086, 8.0], [3.057, 4.061, 14.025], [11.354, 0.618, 1.001], [2.473, 13.145, 0.566], [13.015, 2.395, 10.259], [0.635, 13.953, 11.46], [11.418, 7.293, 13.372], [12.76, 5.865, 9.528], [5.084, 10.689, 10.592], [11.825, 2.742, 3.763], [11.111, 2.984, 7.209], [6.282, 7.849, 0.556], [12.61, 5.67, 5.843], [1.164, 13.74, 6.798], [10.208, 13.732, 8.937], [8.328, 0.986, 6.428], [4.92, 6.45, 9.198], [3.728, 13.37, 9.154], [13.958, 10.813, 13.155], [5.031, 5.044, 2.678], [4.438, 1.811, 11.747], [6.053, 1.646, 3.688], [13.776, 3.995, 12.703], [5.877, 12.96, 13.317], [2.202, 6.911, 6.146], [8.236, 1.305, 11.731], [12.091, 9.307, 10.191], [8.589, 4.49, 3.472], [7.023, 3.659, 7.916], [9.162, 7.988, 2.18], [13.424, 12.363, 2.46], [9.451, 12.266, 13.11], [5.132, 1.578, 1.533], [4.71, 8.842, 3.441], [1.374, 9.533, 2.197]]}}, "structure_relaxed_by_dft": {"cubic_cell_side_angstrom": 14.252, "positions_angstrom": {"As": [[0.035, 13.891, 0.574], [7.936, 13.405, 0.349], [1.982, 6.488, 3.678], [0.717, 4.79, 0.539], [7.679, 11.368, 1.797], [1.786, 10.129, 9.832], [9.947, 1.324, 2.959], [2.272, 0.803, 8.717], [1.307, 11.623, 3.27], [4.063, 7.337, 0.444], [9.519, 9.793, 5.376], [3.742, 9.691, 1.301], [9.546, 8.807, 14.199], [7.023, 9.653, 11.773], [3.919, 4.041, 10.62], [4.142, 10.784, 4.723], [9.282, 1.75, 8.328], [2.606, 12.747, 12.249], [8.319, 3.002, 1.999], [7.169, 6.139, 8.518], [6.19, 9.819, 8.507], [7.073, 13.405, 11.105], [13.023, 7.937, 0.871], [4.115, 4.191, 8.12], [13.858, 7.295, 4.142], [13.702, 10.846, 9.36], [6.622, 10.694, 5.27], [13.322, 2.073, 8.349], [12.384, 11.627, 5.027], [13.084, 12.043, 11.422], [1.431, 5.358, 6.701], [1.997, 10.344, 12.321], [3.404, 3.331, 1.832], [12.561, 7.374, 7.696], [0.553, 2.654, 11.791], [12.155, 14.005, 5.757], [12.613, 2.728, 1.674], [6.99, 12.705, 3.801], [10.804, 9.574, 3.268], [8.528, 5.37, 13.36], [5.758, 4.039, 4.405], [13.14, 13.849, 8.001], [7.445, 3.081, 11.196], [9.826, 13.265, 6.469], [10.891, 10.937, 0.208], [13.773, 7.27, 10.91], [9.321, 7.29, 5.584], [6.196, 7.281, 11.98], [10.06, 11.747, 2.355], [5.582, 0.621, 9.679]], "Se": [[3.417, 2.124, 7.047], [7.011, 7.329, 6.367], [1.446, 7.799, 9.513], [0.532, 1.528, 1.967], [6.869, 11.885, 7.352], [11.356, 10.359, 6.866], [9.866, 4.479, 0.959], [1.517, 4.164, 10.16], [8.245, 9.301, 9.691], [0.836, 7.098, 14.092], [0.361, 10.863, 5.379], [1.914, 4.239, 4.64], [12.551, 6.167, 2.451], [9.483, 4.368, 11.344], [4.588, 12.684, 3.354], [6.636, 3.868, 13.333], [3.837, 7.485, 12.279], [10.225, 6.882, 7.766], [2.854, 4.133, 13.847], [11.217, 0.911, 0.909], [2.344, 13.255, 0.382], [12.699, 2.086, 10.664], [0.605, 13.687, 11.33], [11.358, 7.337, 13.48], [12.785, 5.658, 9.409], [5.245, 10.781, 10.584], [11.62, 2.802, 3.891], [11.28, 2.893, 7.452], [6.418, 7.669, 0.273], [13.276, 5.65, 5.832], [1.168, 13.681, 7.096], [10.023, 13.773, 8.859], [8.518, 1.031, 6.14], [5.116, 6.968, 9.328], [3.9, 13.292, 9.012], [14.003, 10.59, 13.06], [5.129, 4.974, 2.299], [4.382, 1.766, 11.439], [5.135, 1.697, 3.922], [13.379, 4.088, 13.081], [5.92, 13.085, 13.244], [2.448, 7.38, 5.884], [8.586, 0.992, 11.709], [12.281, 9.018, 10.028], [8.143, 4.159, 4.111], [6.477, 3.882, 7.832], [9.13, 8.159, 2.224], [13.465, 12.351, 2.304], [9.612, 12.426, 13.111], [4.962, 1.508, 1.583], [4.845, 8.933, 3.306], [1.446, 9.496, 2.092]]}}, "run_times": ["melt and quench on a learned NEP in LAMMPS, and an anneal on PET-MAD-S 1.6, 6 runs (98 to 102 atoms): 690 to 1,155 s each on 4 vCPUs (AMD EPYC).", "r²SCAN+rVV10 relaxation in VASP, 6 runs (98 to 102 atoms): 439 to 1,670 s each on 16 vCPUs (AMD EPYC, Intel Xeon).", "r²SCAN response to a field in VASP, 4 runs (98 to 102 atoms): 1,328 to 3,467 s each on 16 vCPUs (AMD EPYC).", "r²SCAN+rVV10 force constants in VASP, 4 runs (98 to 102 atoms): 417 to 703 s each on 16 vCPUs (AMD EPYC, Intel Xeon).", "r²SCAN+rVV10 elastic constants in VASP, 6 runs (98 to 102 atoms): 652 to 1,310 s each on 16 vCPUs (AMD EPYC, Intel Xeon).", "HSE06 levels in VASP, 4 runs (98 to 102 atoms): 167 to 212 s each on 16 vCPUs (AMD EPYC, Intel Xeon).", "r²SCAN optical spectrum in VASP, 4 runs (98 to 102 atoms): 366 to 846 s each on 16 vCPUs (AMD EPYC, Intel Xeon)."]}